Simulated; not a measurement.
{"formula": "Sn3MoF9", "space_group": "Cc", "property": "electric field gradients and quadrupole couplings", "method": {"name": "r²SCAN+U (U = 2.7 eV on Mo)", "program": "dft", "known_error": "In our tests on 74 crystals, none a known magnet or with a U, 83 quadrupole couplings lay typically 10% from the measured ones, but small ones can be far off, and in four salts with nearly degenerate d orbitals Fe's Mössbauer splittings were mostly 1.6 to 3 times too large."}, "notes": ["The gradients are for atoms at rest. Vzz is the tensor's principal value of largest size. A coupling is the size of eQVzz/h, for the isotope's tabulated quadrupole moment Q (Stone, IAEA, INDC(NDS)-0833, 2021). A site's number counts its element's sites in the structure's order.", "Spin–orbit coupling is left out, which can move the gradients at and beside Sn. In our tests it moved some heavy elements' by next to nothing, and Bi's in Bi₂Se₃ by over half.", "The gradients are those of the magnetic state, whose order, uneven filling of the orbitals or slight distortion can give a site a gradient or an asymmetry that the structure's symmetry forbids. Where it makes a site's atoms differ, the largest is given. An NQR line leaves out the hyperfine field of that order, which would split it.", "The remaining notes are on the crystal's structure and ground state.", "The gap in r²SCAN+U may be too narrow, but a U on Mo or W can also open a gap in a crystal that is really a metal.", "r²SCAN+U can choose the wrong magnetic order, or give one to a crystal that really has none."], "caution": "The crystal's structure or ground state is in some doubt; see the notes after the results.", "structure": {"cell": {"a": 11.619, "b": 7.524, "c": 12.498, "beta": 108.96}, "sites": [["Sn", "4a", 0, 0.2072, 0], ["Sn", "4a", 0.132, 0.1318, 0.3252], ["Sn", "4a", 0.4921, 0.1912, 1.0405], ["Mo", "4a", 0.3102, 0.5482, 0.678], ["F", "4a", 0.0386, 0.2693, 0.1743], ["F", "4a", 0.2006, 0.2767, 0.0618], ["F", "4a", 0.0737, 0.0518, 0.5492], ["F", "4a", 0.1605, 0.379, 0.6569], ["F", "4a", 0.2696, 0.3208, 0.3062], ["F", "4a", 0.3558, 0.4286, 0.548], ["F", "4a", 0.4617, 0.2962, 0.1964], ["F", "4a", 0.6008, 0.1644, 0.9224], ["F", "4a", 0.4302, 0.3994, 0.8066]], "relaxed_in": "r²SCAN+U (U = 2.7 eV on Mo)", "starting_structure": "a calculated one from the Alexandria database"}, "values": {"sites": {"Sn1": {"Vzz_1e21_V_per_m2": -18.0, "asymmetry": 0.32}, "Sn2": {"Vzz_1e21_V_per_m2": -21.7, "asymmetry": 0.1}, "Sn3": {"Vzz_1e21_V_per_m2": -18.5, "asymmetry": 0.41}, "Mo": {"Vzz_1e21_V_per_m2": 2.17, "asymmetry": 0.18, "Vzz_axis": "at 19° to its shortest bond (to F)", "isotope": "95Mo", "quadrupole_coupling_size_MHz": 1.16, "highest_NQR_line_MHz": 0.344}, "F1": {"Vzz_1e21_V_per_m2": 10.4, "asymmetry": 0.63}, "F2": {"Vzz_1e21_V_per_m2": 9.68, "asymmetry": 0.34}, "F3": {"Vzz_1e21_V_per_m2": 10.1, "asymmetry": 0.27}, "F4": {"Vzz_1e21_V_per_m2": 11.6, "asymmetry": 0.26}, "F5": {"Vzz_1e21_V_per_m2": 9.84, "asymmetry": 0.34}, "F6": {"Vzz_1e21_V_per_m2": 10.7, "asymmetry": 0.06}, "F7": {"Vzz_1e21_V_per_m2": 7.89, "asymmetry": 0.6}, "F8": {"Vzz_1e21_V_per_m2": 9.27, "asymmetry": 0.42}, "F9": {"Vzz_1e21_V_per_m2": 7.75, "asymmetry": 0.57}}}, "ground_state": {"method": "r²SCAN+U", "program": "dft", "energy_above_hull_meV_per_atom": 38, "magnetic_order": "ferromagnetic", "kind_of_order_is_decided_in_this_method": false}, "notes_on_the_results": {"notes": ["By Löwdin's projections, Mo's d orbitals hold 4.05 electrons, and dxy + dx²−y² − (dxz + dyz)/2 − dz² is −0.01, with z along the axis of Vzz. These counts move charge from anions to cations, so they compare only between sites with like neighbours, and to about 0.03 electron. A positive imbalance makes Vzz more positive, but uneven p orbitals, which aren't counted, often outweigh it.", "The remaining notes are on the crystal's structure and ground state.", "The crystal's relaxation moved far from the starting structure.", "The magnetic order is undecided, since the lowest states are too close to rank with confidence."]}, "run_times": {"this_property": ["r²SCAN+U single point with electric field gradients (26 atoms, 96 k-points, spin-polarised): 86 s on 16 vCPUs (AMD EPYC).", "r²SCAN+U single point (26 atoms, 96 k-points, spin-polarised): 1.9 min on 16 vCPUs (AMD EPYC).", "Together these used 53 vCPU-minutes."]}}